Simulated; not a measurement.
{"material": "Cu(111) on Li₂O(111) (antifluorite structure)", "family": "metal films on oxides and halides", "design": {"metal": "Cu(111)", "substrate": "Li2O(111)"}, "interface": "Cu(111) on Li₂O(111) (antifluorite structure)", "metal_structure": "fcc", "model": "A clean film on a clean face, at 0 K. It is strained to a common cell with at least six of its atoms to a layer, and never to a smaller one or a multiple of that, even where the two lattices match, so it usually meets the face at many different sites. The work of adhesion is the work to part them, or twice the metal's surface energy if that is less. The contact angle follows from it by the Young–Dupré equation.", "method": "r²SCAN+rVV10 with PAW at 450 eV, in the DFT code. The learned potential PET-MAD searched for the face's reconstruction and the film's placing, and DFT relaxed the lowest that it found, with the ceramic's lower half held and the film's outer layers rigid. There is no dipole correction. Each material's crystal and surface energy, and an insulator's band edges, were calculated once beforehand, and aren't among this design's timed runs.", "check_against_measurements": {"summary": "The work of adhesion was compared with published wetting, mostly read at second hand (Harding 1970, Ogino 1973, Li 1992, Gladkikh 2015, and others). Nearly all is of liquid drops, whose works were divided by 0.78, the median ratio of the liquids' measured tensions to the calculated surface energies. On 46 pairs, changes were 0.73 J/m² off, against 0.84 for predicting none, but changes of substrate alone were no better than predicting none, and Fe, Co and Ni on silica came out about 1 J/m² too low. So the least change is supported only for a change of metal. A single contact angle, fitted to all pairs, does better, at 0.60. Pairs that reacted in the laboratory were left out, though some are allowed here, such as Ti on MgO. The angle was not scored, and the height and the barrier are unchecked. Three pairs that were found later, on Y₂O₃ and BaTiO₃, were missed by 0.4 to 0.6 J/m², and leave those figures nearly as they are. Only 16 of the listed crystals were compared, so the rest are unchecked, as are films of Sb, Bi and compounds.", "properties": {"work of adhesion": {"bar": "missed, with an error in a change of 0.73 J/m² where at most 0.45 was allowed, and 73% of signs right where 80% were needed", "least_change_taken_as_resolved": "0.8 J/m²"}}, "failed": {"a work of adhesion's change between two substrates": "an error in a change of 0.68 J/m², against a bar of 0.45 and 0.60 for predicting no change"}}, "known_limit": "The work to part is the strained film's, while the metal's surface energy is the unstrained one. The contact angle, the cap on the work of adhesion and any interface energy therefore mix the two, and may be biased where the strain changes the film's area by over 5%, as it does in this cell. The size of that bias wasn't calculated.", "work_of_adhesion_J_per_m2": 0.62, "work_to_part_J_per_m2": 0.62, "work_to_part_before_sides_relax_J_per_m2": 0.64, "work_to_part_by_PET_MAD_J_per_m2": 0.39, "given_back_as_sides_relax_J_per_m2": {"film": 0.01, "ceramic": 0.01}, "contact_angle_degrees": 132, "metal_surface_energy_J_per_m2": 1.85, "ceramic_surface_energy_mean_of_both_faces_J_per_m2": 0.76, "first_layer_above_highest_ceramic_atom_angstrom": 2.51, "first_layer_to_nearest_ceramic_atom": {"Cu–Li": {"least_angstrom": 2.61, "mean_angstrom": 2.77, "film_atoms": 7, "film_atoms_near_the_least": 7, "near_means_within_angstrom": 0.35}, "Cu–O": {"least_angstrom": 3.19, "mean_angstrom": 3.41, "film_atoms": 7, "film_atoms_near_the_least": 6, "near_means_within_angstrom": 0.35}}, "in_the_top_angstrom_of_a_cell_of_the_bare_face": "1 Li and 1 O", "area_angstrom2": 36.0, "film_principal_strains": [-0.0316, -0.0316], "angle_as_laid_between_film_shortest_in_plane_bond_and_face_shortest_repeat_degrees": 19.1, "k_mesh": [5, 5, 1], "electron_barrier_with_HSE06_edges_eV": 5.1, "ceramic_HSE06_gap_on_its_mesh_eV": 6.67, "barrier_range_over_the_middle_atoms_eV": 0.11, "barrier_definition": "The bulk's HSE06 conduction edge, lined up on the electrostatic potential at the slab's middle atoms, less the slab's r²SCAN+rVV10 Fermi level. The range is the span of those atoms' line-ups. That span is between single sites of a thin, relaxed slab, and isn't the mean's error. In 173 test designs the innermost atoms alone moved the mean by at most about 0.25 eV.", "bulk_HSE06_and_r2SCAN_edges_seconds_on_16_CPUs": 6, "structure_relaxed_by_PET_MAD": {"cell_angstrom": [[6.452, 0.0, 0.0], [3.226, 5.587, 0.0], [0.0, 0.0, 28.997]], "elements": ["Li", "Li", "Li", "Li", "O", "O", "O", "O", "Li", "Li", "Li", "Li", "Li", "Li", "Li", "Li", "O", "O", "O", "O", "Li", "Li", "Li", "Li", "Li", "Li", "Li", "Li", "O", "O", "O", "O", "Li", "Li", "Li", "Li", "Li", "Li", "Li", "Li", "O", "O", "O", "O", "Li", "Li", "Li", "Li", "Cu", "Cu", "Cu", "Cu", "Cu", "Cu", "Cu", "Cu", "Cu", "Cu", "Cu", "Cu", "Cu", "Cu", "Cu", "Cu", "Cu", "Cu", "Cu", "Cu", "Cu", "Cu", "Cu", "Cu", "Cu", "Cu", "Cu", "Cu"], "positions_angstrom": [[3.221, 1.859, 5.5], [4.834, 4.652, 5.5], [6.447, 1.859, 5.5], [8.06, 4.652, 5.5], [1.609, 0.928, 6.133], [3.222, 3.721, 6.133], [4.835, 0.928, 6.133], [6.448, 3.721, 6.133], [9.673, 5.585, 6.797], [8.06, 2.791, 6.797], [6.447, 5.585, 6.797], [4.834, 2.791, 6.797], [1.613, 0.929, 8.118], [3.226, 3.723, 8.118], [4.839, 0.929, 8.118], [6.451, 3.723, 8.118], [0.002, 0.0, 8.782], [1.615, 2.794, 8.782], [3.228, 0.0, 8.782], [4.841, 2.794, 8.782], [3.226, 1.862, 9.442], [4.839, 4.656, 9.442], [6.452, 1.862, 9.442], [8.064, 4.656, 9.442], [-0.0, -0.0, 10.765], [1.613, 2.795, 10.766], [3.226, 0.001, 10.767], [4.837, 2.794, 10.765], [3.228, 1.863, 11.417], [4.84, 4.658, 11.416], [6.453, 1.864, 11.416], [8.065, 4.658, 11.418], [1.61, 0.933, 12.084], [3.224, 3.727, 12.088], [4.84, 0.933, 12.085], [6.45, 3.725, 12.085], [3.222, 1.86, 13.428], [4.842, 4.66, 13.429], [6.452, 1.865, 13.434], [8.058, 4.661, 13.433], [1.613, 0.936, 14.055], [3.225, 3.727, 14.054], [4.842, 0.934, 14.063], [6.449, 3.726, 14.06], [6.454, 0.003, 14.738], [8.062, 2.8, 14.739], [3.218, 0.006, 14.774], [4.832, 2.795, 14.738], [12.869, 5.65, 17.358], [15.153, 6.456, 17.188], [11.026, 7.219, 17.211], [12.43, 3.264, 17.201], [13.32, 8.044, 17.242], [8.265, 4.059, 17.241], [10.572, 4.841, 17.246], [13.331, 4.315, 19.367], [9.178, 5.126, 19.331], [11.477, 5.922, 19.369], [16.092, 7.516, 19.306], [13.796, 6.726, 19.364], [11.944, 8.311, 19.336], [11.029, 3.525, 19.335], [7.336, 2.999, 21.441], [9.64, 3.797, 21.441], [11.944, 4.595, 21.441], [10.101, 6.192, 21.441], [14.248, 5.394, 21.441], [12.405, 6.99, 21.441], [14.709, 7.788, 21.441], [12.866, 5.66, 23.497], [15.17, 6.458, 23.497], [11.023, 7.256, 23.497], [12.405, 3.265, 23.497], [13.327, 8.054, 23.497], [8.258, 4.063, 23.497], [10.562, 4.862, 23.497]]}, "structure_relaxed_by_DFT": {"cell_angstrom": [[6.452, 0.0, 0.0], [3.226, 5.587, 0.0], [0.0, 0.0, 28.997]], "elements": ["Li", "Li", "Li", "Li", "O", "O", "O", "O", "Li", "Li", "Li", "Li", "Li", "Li", "Li", "Li", "O", "O", "O", "O", "Li", "Li", "Li", "Li", "Li", "Li", "Li", "Li", "O", "O", "O", "O", "Li", "Li", "Li", "Li", "Li", "Li", "Li", "Li", "O", "O", "O", "O", "Li", "Li", "Li", "Li", "Cu", "Cu", "Cu", "Cu", "Cu", "Cu", "Cu", "Cu", "Cu", "Cu", "Cu", "Cu", "Cu", "Cu", "Cu", "Cu", "Cu", "Cu", "Cu", "Cu", "Cu", "Cu", "Cu", "Cu", "Cu", "Cu", "Cu", "Cu"], "positions_angstrom": [[3.221, 1.859, 5.5], [4.834, 4.652, 5.5], [6.447, 1.859, 5.5], [8.06, 4.652, 5.5], [1.609, 0.928, 6.133], [3.222, 3.721, 6.133], [4.835, 0.928, 6.133], [6.448, 3.721, 6.133], [9.673, 5.585, 6.797], [8.06, 2.791, 6.797], [6.447, 5.585, 6.797], [4.834, 2.791, 6.797], [1.613, 0.929, 8.118], [3.226, 3.723, 8.118], [4.839, 0.929, 8.118], [6.451, 3.723, 8.118], [0.002, 0.0, 8.782], [1.615, 2.794, 8.782], [3.228, 0.0, 8.782], [4.841, 2.794, 8.782], [3.226, 1.862, 9.442], [4.839, 4.656, 9.442], [6.452, 1.862, 9.442], [8.064, 4.656, 9.442], [0.001, -0.001, 10.756], [1.614, 2.793, 10.756], [3.227, -0.0, 10.756], [4.839, 2.793, 10.755], [3.227, 1.861, 11.426], [4.839, 4.656, 11.426], [6.452, 1.862, 11.426], [8.064, 4.655, 11.427], [1.613, 0.931, 12.07], [3.227, 3.723, 12.07], [4.841, 0.93, 12.07], [6.451, 3.723, 12.07], [3.226, 1.859, 13.408], [4.84, 4.655, 13.408], [6.454, 1.862, 13.412], [8.065, 4.655, 13.407], [1.614, 0.934, 14.056], [3.227, 3.723, 14.05], [4.844, 0.928, 14.061], [6.449, 3.722, 14.059], [6.455, -0.003, 14.721], [8.068, 2.796, 14.721], [3.227, -0.004, 14.729], [4.835, 2.79, 14.72], [12.864, 5.663, 17.342], [15.15, 6.469, 17.193], [11.02, 7.234, 17.217], [12.425, 3.275, 17.204], [13.318, 8.059, 17.246], [8.261, 4.07, 17.245], [10.565, 4.854, 17.256], [13.33, 4.32, 19.356], [9.176, 5.129, 19.33], [11.476, 5.924, 19.361], [16.091, 7.519, 19.317], [13.794, 6.728, 19.355], [11.943, 8.314, 19.332], [11.028, 3.529, 19.333], [7.337, 2.993, 21.431], [9.642, 3.791, 21.431], [11.946, 4.589, 21.431], [10.102, 6.185, 21.431], [14.25, 5.387, 21.431], [12.406, 6.984, 21.431], [14.711, 7.782, 21.431], [12.867, 5.653, 23.487], [15.171, 6.452, 23.487], [11.024, 7.25, 23.487], [12.406, 3.259, 23.487], [13.328, 8.048, 23.487], [8.259, 4.057, 23.487], [10.563, 4.855, 23.487]]}, "run_times": ["search of a film's placings with PET-MAD (76 atoms): 52 s on 16 vCPUs (AMD EPYC).", "r²SCAN+rVV10 relaxation of a slab, 5 runs (28 to 76 atoms): 21 to 102 s each on 16 vCPUs (AMD EPYC, Intel Xeon).", "r²SCAN+rVV10 levels of a slab (76 atoms): 79 s on 16 vCPUs (AMD EPYC)."]}